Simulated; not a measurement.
{"formula": "K2MgNp2S6", "space_group": "C2/m", "property": "Bader charges", "method": {"name": "r²SCAN+rVV10, with Bader's analysis of the density", "program": "our DFT code", "known_error": "In our tests on over 100 crystals, our DFT code's and VASP's mean charges of an element differed by 0.01 e in the median, and by about 0.3 e at most, in perchlorates, where our DFT code's match a calculation with all the electrons."}, "notes": ["A Bader charge is not an oxidation state: in a salt it's usually smaller, and in an alloy it also counts how the atoms share the space.", "Our own script averages the atoms' charges, and gives any maximum of the density on a bond between two like atoms of a non-metal or metalloid to those atoms.", "The values leave out spin–orbit coupling.", "The remaining notes are on the crystal's structure and ground state.", "A partly filled 5f shell has several states in r²SCAN, and a calculation can end in one that is up to 0.1 eV per atom above the lowest, with another gap and another ranking of the magnetic orders.", "The ground state's moments on neptunium are the spins alone, without the orbital moments that spin–orbit coupling brings. The real moments on neptunium, and their order, may be quite different, or they may vanish.", "r²SCAN puts the filled 5f levels of neptunium too high and the empty ones too low, so the real gap may be much wider than r²SCAN's.", "With spin–orbit coupling a gap in r²SCAN+rVV10 is usually too narrow, so it needn't be nearer the real one than the gap without.", "r²SCAN+rVV10 can choose the wrong magnetic order, or give one to a crystal that really has none."], "structure": {"cell": {"a": 6.825, "b": 11.831, "c": 7.709, "beta": 106.79}, "sites": [["K", "4g", 0, 0.1643, 0], ["Mg", "2c", 0, 0, 0.5], ["Np", "4h", 0, 0.334, 0.5], ["S", "4i", 0.2623, 0, 0.3065], ["S", "8j", 0.23, 0.1673, 0.6963]], "relaxed_in": "r²SCAN+rVV10", "starting_structure": "a calculated one from the Alexandria database"}, "values": {"mean_charges_e": {"K": 0.82, "Mg": 1.71, "Np": 2.05, "S": -1.24}, "mean_basin_volumes_Å3": {"K": 21.8, "Mg": 6.1, "Np": 19.0, "S": 33.6}}, "ground_state": {"method": "r²SCAN+rVV10", "program": "our DFT code", "energy_above_hull_meV_per_atom": 30, "magnetic_order": "antiferromagnetic"}, "notes_on_the_results": {"notes": ["The basins leave out 3% of the cell, where the density is under 0.001 electrons per bohr³."]}, "run_times": {"this_property": ["Our DFT code, r²SCAN+rVV10 single point with Bader charges (22 atoms, 90 k-points, spin-polarised): 3.3 min on 16 vCPUs (AMD EPYC)."]}}